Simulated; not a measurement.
{"formula": "MnPd3Cu", "space_group": "C2/c", "property": "altermagnetism and spin splitting", "method": {"name": "r²SCAN", "program": "dft", "known_error": "Its classing of a given order agreed with a second analysis for all 137 antiferromagnets in our tests, so it is as sure as the calculated order and structure."}, "notes": ["These values belong to the calculated collinear order, which may well not be the real one, and another order would have others.", "In the calculated order, spins are parallel out to 3.95 Å, and opposed in all of the Mn–Mn pairs at 4.59 Å and in half at 4.80 Å. The real crystal's pattern can be another.", "The remaining notes are on the crystal's structure and ground state.", "r²SCAN can give a metal moments that are too large, or that the real one lacks, and can choose the wrong order."], "caution": "The crystal's structure or ground state is in some doubt; see the notes after the results.", "values": {"is_altermagnet": false, "largest_spin_moment_within_a_sphere_μB": 4.12}, "structure": {"cell": {"a": 4.591, "b": 14.01, "c": 4.586, "beta": 104.76}, "sites": [["Mn", "4e", 0, 0.1505, 0.25], ["Pd", "4e", 0, 0.5531, 0.25], ["Pd", "4e", 0, 0.7487, 0.25], ["Pd", "4e", 0, 0.944, 0.25], ["Cu", "4e", 0, 0.3514, 0.25]], "relaxed_in": "r²SCAN", "starting_structure": "a calculated one from the Alexandria database"}, "ground_state": {"method": "r²SCAN", "program": "dft", "energy_above_hull_meV_per_atom": 31, "magnetic_order": "antiferromagnetic"}, "notes_on_the_results": {"notes": ["It isn't an altermagnet, since a translation takes one spin's atoms to the other's, which makes the two spins' bands the same at every k-point. None of the orders that were searched is one.", "The remaining notes are on the crystal's structure and ground state.", "A non-collinear magnetic order, of which none was calculated, is likely to be lower."]}}